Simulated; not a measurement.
{"formula": "Sr2MnScO6", "space_group": "Fm-3m", "property": "band gap", "method": {"name": "HSE06, without phonons or spin–orbit coupling", "program": "dft", "known_error": "In our tests HSE06 and r²SCAN disagreed on which magnets are half-metals, as on Co₂MnSi and Co₂FeSi, and we have no test of one spin's gap against measurement."}, "notes": ["HSE06 exaggerates a metal's splitting of the spins, and can make a half-metal of one that really has no such gap, or no moments.", "The calculation keeps the crystal's symmetry, so it could miss a gap that needs orbitals or charges to order, or atoms to pair.", "The remaining notes are on the crystal's structure and ground state.", "r²SCAN+U can choose the wrong magnetic order, or give one to a crystal that really has none."], "caution": "The crystal's structure or ground state is in some doubt; see the notes after the results.", "structure": {"cell": {"a": 7.88}, "sites": [["Sr", "8c", 0.25, 0.25, 0.25], ["Mn", "4a", 0, 0, 0], ["Sc", "4b", 0.5, 0.5, 0.5], ["O", "24e", 0.2388, 0, 0]], "relaxed_in": "r²SCAN+U (U = 1.7 eV on Mn)", "starting_structure": "a calculated one from the Alexandria database"}, "values": {"band_gap_eV": 0.0, "gap_of_one_spin_eV": 4.43, "sizes_of_the_largest_moments_within_atomic_spheres_μB": {"Mn": 2.51, "O": 0.19}}, "ground_state": {"method": "r²SCAN+U", "program": "dft", "energy_above_hull_meV_per_atom": 22, "band_gap_eV": 0.0, "magnetic_order": "ferromagnetic"}, "notes_on_the_results": {"notes": ["It is a half-metal in HSE06: the majority spin has a gap of 4.43 eV, with the Fermi level about 0.7 eV above the gap's lower edge.", "In r²SCAN+U it is a half-metal too.", "The remaining notes are on the crystal's structure and ground state.", "The Mn ions lie on a symmetry axis and, by a rough count from the net moment, may have their d level partly filled. Uniform strains that split it led to no clearly lower state, but no run started from a Jahn–Teller distortion that alternates from ion to ion. So r²SCAN+U could have missed a gap that needs such a distortion, or an order of the orbitals or charges.", "The crystal comes out as a metal with its U, which suits insulators: a U favours moments, and an order of charges or orbitals that would open a gap can be missed."]}, "run_times": {"this_property": ["HSE06 single point with band energies, 2 runs (10 atoms, 5×5×5 k-mesh, bands at 6 k-points, spin-polarised): 28 to 32 s each on 16 vCPUs (AMD EPYC).", "PBEsol+U single point, 6 runs (10 atoms, 3×3×3 k-mesh, spin-polarised): 6 to 7 s each on 4 vCPUs (AMD EPYC), summing to 40 s.", "PBEsol+U search for the lowest filling of the orbitals (10 atoms, 3×3×3 k-mesh, spin-polarised, light settings): 3 s on 4 vCPUs (AMD EPYC).", "Together these used 19 vCPU-minutes."]}}